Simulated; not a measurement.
{"formula": "BaMgZnGa2", "space_group": "I-4m2", "property": "relaxed structure and formation energy", "method": {"name": "r²SCAN", "program": "dft", "known_error": "On alloys and other crystals with few anions or none in our tests, it missed measured formation enthalpies by 0.05 eV per atom and volumes by 1.5% on average. Its competing phases and elements may have used any of our builds. Put on one zero, their energies agreed within 0.13 meV per atom in nine of ten, but about one magnetic run in fifty ended in another state."}, "notes": ["A learned potential took the relaxation's first steps, and DFT finished it. No distortion of lower symmetry was looked for, except any that an order of spins or orbitals brings, so the crystal may be unstable against one.", "The hull is built from a list of measured and predicted phases of these elements, in the same method. Most of those were relaxed by a learned potential and then loosely by DFT, which in a few left the potential's cell as it was.", "The states at the Fermi level are averaged over about 0.1 eV.", "Our list of phases has no other structure of this formula, so none was compared."], "structure": {"cell": {"a": 4.589, "c": 11.251}, "sites": [["Ba", "2a", 0, 0, 0], ["Mg", "2c", 0, 0.5, 0.25], ["Zn", "2d", 0, 0.5, 0.75], ["Ga", "4e", 0, 0, 0.3836]], "relaxed_in": "r²SCAN", "before_relaxation": {"source": "a calculated one from the Open Quantum Materials Database", "space_group": "I-4m2", "cell": {"a": 4.607, "c": 11.305}, "sites": [["Ba", "2a", 0, 0, 0], ["Mg", "2c", 0, 0.5, 0.25], ["Zn", "2d", 0, 0.5, 0.75], ["Ga", "4e", 0, 0, 0.3831]]}}, "values": {"formation_energy_eV_per_atom": -0.375, "energy_above_hull_meV_per_atom": 31, "cohesive_energy_eV_per_atom": 2.55, "band_gap_eV": 0.0, "states_at_fermi_level_per_eV_per_atom": 0.39, "unenhanced_sommerfeld_coefficient_mJ_per_K2_per_mol_of_atoms": 0.93, "density_g_per_cm3": 5.14, "volume_Å3_per_atom": 23.7, "magnetic_order": "none", "dimensions_of_bonding": 3, "is_polar": false, "nearest_neighbours_Å": {"Ga–Ga": 2.62, "Mg–Ga": 2.74, "Zn–Ga": 2.74, "Ba–Ga": 3.5}, "neighbours": {"Ba": "8 Ga at 3.50 Å, 4 Mg at 3.63 Å and 4 Zn at 3.63 Å", "Mg": "4 Ga at 2.74 Å, 4 Zn at 3.25 Å and 4 Ba at 3.63 Å [distorted cuboctahedron]", "Zn": "4 Ga at 2.74 Å, 4 Mg at 3.25 Å and 4 Ba at 3.63 Å [distorted cuboctahedron]", "Ga": "1 Ga at 2.62 Å, 2 Mg at 2.74 Å, 2 Zn at 2.74 Å and 4 Ba at 3.50 Å"}, "lowest_mixture_of_other_formulas": [{"formula": "BaGa2", "space_group": "P6/mmm", "share_of_atoms": 0.45, "formation_energy_eV_per_atom": -0.577, "structure_is_from": "the Materials Project"}, {"formula": "MgZn2", "space_group": "P6_3/mmc", "share_of_atoms": 0.3, "formation_energy_eV_per_atom": -0.165, "structure_is_from": "the Materials Project"}, {"formula": "BaMg2Ga2", "space_group": "I4/mmm", "share_of_atoms": 0.25, "formation_energy_eV_per_atom": -0.389, "structure_is_from": "OQMD"}], "energy_above_that_mixture_meV_per_atom": 31}, "notes_on_the_results": {"notes": ["The formation energy is relative to bcc Ba, hcp Mg, hcp Zn and α-Ga.", "No moments survive from a start with parallel spins."]}, "run_times": {"relaxation_and_ground_state": ["The learned potential PET-MAD, first guess at the structure, which DFT may not use (5 atoms): 12 s on 4 vCPUs (AMD EPYC).", "r²SCAN single point, 4 runs (5 atoms): from 7 s (256 k-points, light settings) to 16 s (864 k-points) on 4 vCPUs (AMD EPYC), summing to 43 s.", "r²SCAN relaxation (5 atoms, 400 k-points, 5 steps): 18 s on 4 vCPUs (AMD EPYC).", "r²SCAN single point with band energies (5 atoms, 400 k-points, bands at 153 k-points): 22 s on 4 vCPUs (AMD EPYC).", "Together these used 6.3 vCPU-minutes."]}}